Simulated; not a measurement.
{"formula": "WMo2Te4S2", "space_group": "P3m1", "property": "Bader charges", "method": {"name": "r²SCAN+rVV10, with Bader's analysis of the density", "program": "our DFT code", "known_error": "In our tests on over 100 crystals, our DFT code's and VASP's mean charges of an element differed by 0.01 e in the median, and by about 0.3 e at most, in perchlorates, where our DFT code's match a calculation with all the electrons."}, "notes": ["A Bader charge is not an oxidation state: in a salt it's usually smaller, and in an alloy it also counts how the atoms share the space.", "Our own script averages the atoms' charges, and gives any maximum of the density on a bond between two like atoms of a non-metal or metalloid to those atoms.", "Electrons between the atoms, as in an electride, count as an atom's unless the density has a maximum there.", "The values leave out spin–orbit coupling."], "caution": "The crystal's structure or ground state is in some doubt; see the notes after the results.", "structure": {"cell": {"a": 3.396, "c": 21.187}, "sites": [["W", "1a", 0, 0, 0], ["Mo", "1a", 0, 0, 0.3441], ["Mo", "1b", "1/3", "2/3", 0.686], ["Te", "1a", 0, 0, 0.5986], ["Te", "1a", 0, 0, 0.7734], ["Te", "1b", "1/3", "2/3", 0.2567], ["Te", "1b", "1/3", "2/3", 0.4315], ["S", "1b", "1/3", "2/3", 0.0704], ["S", "1b", "1/3", "2/3", 0.9295]], "relaxed_in": "r²SCAN+rVV10", "starting_structure": "a calculated one from the Alexandria database"}, "values": {"mean_charges_e": {"W": 1.51, "Mo": 0.63, "Te": -0.3, "S": -0.78}, "mean_basin_volumes_Å3": {"W": 14.1, "Mo": 15.5, "Te": 29.4, "S": 24.6}}, "ground_state": {"method": "r²SCAN+rVV10", "program": "our DFT code", "energy_above_hull_meV_per_atom": 92, "magnetic_order": "none"}, "notes_on_the_results": {"notes": ["The remaining notes are on the crystal's structure and ground state.", "The ground state's bands, in r²SCAN+rVV10, touch or overlap only slightly, and that functional can close a real gap."]}, "run_times": {"this_property": ["Our DFT code, r²SCAN+rVV10 single point with Bader charges (9 atoms, 450 k-points): 64 s on 4 vCPUs (AMD EPYC)."]}}